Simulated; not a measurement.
{"formula": "MnMoO4", "space_group": "P2/c", "property": "the electronic and static permittivities, Born charges and optical vibrations at Γ", "method": {"name": "the dielectric response, starting from the crystal as relaxed in r²SCANh", "program": "our DFT code", "run_in": "r²SCAN, with HSE06's ε∞", "as_run": ["A magnet's response isn't set up here in r²SCANh, so the crystal was relaxed again in r²SCAN. Its cell is then 0.8% smaller, and its gap on the k-mesh is 1.23 eV."], "in_general": "Perturbation theory gives the electronic permittivity and, except in most magnets, the Born charges. Where it can't take the ground state's functional, another stands in. Harmonic vibrations give the ions' part. Against measurements, r²SCAN's electronic permittivity was typically 5% off (HSE06's 2%), at worst 31% high or 66% low, and the top frequency 3%. Across 120 crystals, r²SCAN's static permittivity was typically 4% off below 20, and 21% above. Our DFT code gives the electrons' response and force constants. A repeat uses VASP. Our own scripts take slopes where runs give only forces or Berry phases, impose symmetry and sum rules, find the modes, and apply Gonze and Lee's formulas.", "caveats": ["Our DFT code calculated the vibrations at Γ and the Born charges in r²SCAN, from the forces and the Berry phases with atoms moved, for the relaxed crystal, in its magnetic order. Perturbation theory here doesn't take that functional with spin, so the electronic permittivity is HSE06's, on the same structure. In our tests HSE06's electronic permittivity was 5% below the measured one in MnO, and 7 to 25% below PBEsol+U's in four oxides.", "This is the dense wolframite form. The usual form is in C2/m, and is calculated apart."]}, "notes": ["Our DFT code calculated the vibrations at Γ and the Born charges in r²SCAN, from the forces and the Berry phases with atoms moved, for the relaxed crystal, in its magnetic order. Perturbation theory here doesn't take that functional with spin, so the electronic permittivity is HSE06's, on the same structure. In our tests HSE06's electronic permittivity was 5% below the measured one in MnO, and 7 to 25% below PBEsol+U's in four oxides."], "structure": {"cell": {"a": 4.774, "b": 5.744, "c": 4.932, "beta": 90.55}, "sites": [["Mn", "2e", 0, 0.1874, 0.25], ["Mo", "2f", 0.5, 0.6873, 0.25], ["O", "4g", 0.2481, 0.124, 0.6008], ["O", "4g", 0.2864, 0.3964, 0.0535]], "relaxed_in": "r²SCANh", "starting_structure": "a calculated one from the Materials Project"}, "values": {"electronic_permittivity": "6.14 (in HSE06, on the structure from r²SCAN)", "static_permittivity": 17.5, "refractive_index": "2.479 (in HSE06, on the structure from r²SCAN)", "birefringence": "0.274 (in HSE06, on the structure from r²SCAN)", "lowest_optical_vibration_at_Γ_in_cm⁻¹": "108 (in r²SCAN)", "highest_vibration_at_Γ_without_the_longitudinal_shift_in_cm⁻¹": "785 (in r²SCAN)", "highest_vibration_at_Γ_with_the_longitudinal_shift_in_cm⁻¹": 849}, "notes_on_the_results": {"notes": ["A magnet's response isn't set up here in r²SCANh, so the crystal was relaxed again in r²SCAN. Its cell is then 0.8% smaller, and its gap on the k-mesh is 1.23 eV.", "Electronic permittivity ε∞, with the ions held: 5.39 along b, and from 6.31 to 6.74 in the plane of a and c, with a mean of 6.14. Well below the gap and above the vibrations, the mean gives a refractive index of 2.479, and the birefringence is 0.274.", "Born charges in e, as means over directions: Mn +2.64 (principal values +2.32, +2.43 and +3.16), Mo +6.39 (principal values +5.60, +5.63 and +7.94), O1 −2.02 (principal values −3.81, −1.30 and −0.95), O2 −2.49 (principal values −4.19, −2.33 and −0.96).", "Static permittivity, with the ions free and the cell held: 12.8 along b, and from 16.5 to 23.1 in the plane of a and c, with a mean of 17.5. Of the 11.3 that the ions add to the mean, 2.02 comes from the vibration at 248 cm⁻¹ (kinetic energy 65% O and 31% Mo), 1.71 from that at 539 cm⁻¹ (82% O and 18% Mo) and 1.52 from that at 273 cm⁻¹ (78% O and 12% Mo). The lowest vibration that adds 0.1 or more is at 159 cm⁻¹ (59% O and 35% Mn), and adds 1.06. The polar vibrations' mean frequency, weighted by what each adds and taken over inverse squares, is 261 cm⁻¹.", "Optical vibrations at Γ, without the longitudinal shift, run from 108 to 785 cm⁻¹, and number 33. The lowest one's kinetic energy is 66% Mo, 20% Mn and 13% O, and the highest one's 90% O. With the field that a long polar wave brings, the highest frequency in any direction is 849 cm⁻¹, and that vibration's kinetic energy is 79% O and 21% Mo.", "For comparison, the crystal was relaxed again and calculated wholly in PBEsol, with a U of 3.9 eV on Mn and 4.38 eV on Mo. Its volume there is 2.4% larger. That gives a mean electronic permittivity of 6.31 and a static one of 18.2, with the lowest vibration at 97 cm⁻¹."]}, "run_times": {"this_calculation": ["Our DFT code, r²SCAN single point (24 atoms, 36 k-points, spin-polarised): 15 s on 4 vCPUs (Intel Xeon).", "Our DFT code, r²SCAN single point (24 atoms, 144 k-points, spin-polarised): 19 s on 16 vCPUs (AMD EPYC).", "Our DFT code, r²SCAN relaxation (24 atoms, 36 k-points, spin-polarised, 7 steps): 23 s on 16 vCPUs (AMD EPYC).", "Our DFT code, r²SCAN single point with band energies, 4 runs (24 atoms, 144 k-points, spin-polarised): from 18 s (bands at 10 k-points) to 33 s (bands at 50 k-points) on 16 vCPUs, summing to 1.7 min.", "Our DFT code, r²SCAN finite-difference Γ-point phonons with their ground state (24 atoms, 90 k-points, spin-polarised): 46 min on 16 vCPUs (Intel Xeon).", "Our DFT code, r²SCAN single point with Berry-phase polarisation, 19 runs (24 atoms, 224 k-points, spin-polarised): 2.1 to 6.7 min each on 16 vCPUs, summing to 86 min.", "Our DFT code, HSE06 single point (24 atoms, 36 k-points, spin-polarised): 53 s on 16 vCPUs (AMD EPYC).", "Our DFT code, HSE06 DFPT permittivity and Born charges with their ground state (24 atoms, 36 k-points, spin-polarised): 55 min on 32 vCPUs (Intel Xeon).", "Our DFT code, PBEsol+U single point (24 atoms, 36 k-points, spin-polarised): 24 s on 4 vCPUs (Intel Xeon).", "Our DFT code, PBEsol+U single point (24 atoms, 144 k-points, spin-polarised): 14 s on 16 vCPUs (AMD EPYC).", "Our DFT code, PBEsol+U relaxation (24 atoms, 36 k-points, spin-polarised, 7 steps): 9 s on 16 vCPUs (AMD EPYC).", "Our DFT code, PBEsol+U single point with band energies, 3 runs (24 atoms, 144 k-points, spin-polarised): from 17 s (bands at 20 k-points) to 95 s (bands at 35 k-points) on 16 vCPUs, summing to 2.2 min.", "Our DFT code, PBEsol+U DFPT Γ-point phonons, permittivity and Born charges with their ground state (24 atoms, 75 k-points, 144-point k-mesh for the field's response in a reduced basis, spin-polarised): 27 min on 16 vCPUs (AMD EPYC).", "Together these used 74 vCPU-hours."]}}